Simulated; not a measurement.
{"formula": "Li4PmHo3Se8", "space_group": "R-3m", "property": "relaxed structure and formation energy", "method": {"name": "r²SCAN", "program": "our DFT code", "known_error": "On compounds of trivalent lanthanides with 4f in the core in our tests, it missed measured volumes by 1.5% and five formation enthalpies by 0.1 eV per atom on average. Its competing phases and elements may have used any of our builds. Put on one zero, their energies agreed within 0.13 meV per atom in nine of ten, but about one magnetic run in fifty ended in another state."}, "notes": ["A learned potential took the relaxation's first steps, and DFT finished it. No distortion of lower symmetry was looked for, except any that an order of spins or orbitals brings, so the crystal may be unstable against one.", "The hull is built from a list of measured and predicted phases of these elements, in the same method. Most of those were relaxed by a learned potential and then loosely by DFT, which in a few left the potential's cell as it was.", "The density takes Pm's mass number as 145.", "A label such as Li1 counts that element's sites, in the structure's order.", "The formation energy is relative to bcc Li, double hcp Pm, hcp Ho (taken without spin, though weak 5d moments would lower that metal by about 20 meV per atom in r²SCAN with 4f frozen) and trigonal Se.", "Our list of phases has no other structure of this formula, so none was compared.", "Pm and Ho are calculated as trivalent, with their 4f electrons held in the core, so those moments and levels are left out. Their PAW files are pslibrary's, regenerated with an added f projector that was set by agreement with VASP.", "Holding 4f in the core leaves false steps in formation energy from one lanthanide to the next. The energy above the hull mostly cancels these steps. A frozen 4f shell overstates the lanthanides' contraction. In our r²SCAN tests against measured cells, insulators' volumes were typically 2% too large with Pr or Nd and 1 to 2% too small with Dy to Tm, against 0.5% too large with Y, La or Lu.", "Promethium has no stable isotope, so this crystal is radioactive.", "The gap in r²SCAN is typically 20 to 30% too narrow, by our tests."], "caution": "Some of these results are doubtful; see the notes after them.", "structure": {"cell": {"a": 8.14, "c": 19.479}, "sites": [["Li", "3a", 0, 0, 0], ["Li", "9e", 0.5, 0, 0], ["Pm", "3b", 0, 0, 0.5], ["Ho", "9d", 0.5, 0, 0.5], ["Se", "6c", 0, 0, 0.2497], ["Se", "18h", 0.1631, 0.8369, 0.0824]], "relaxed_in": "r²SCAN", "before_relaxation": {"source": "a calculated one from the Alexandria database", "space_group": "R-3m", "cell": {"a": 8.169, "c": 19.511}, "sites": [["Li", "3a", 0, 0, 0], ["Li", "9e", 0.5, 0, 0], ["Pm", "3b", 0, 0, 0.5], ["Ho", "9d", 0.5, 0, 0.5], ["Se", "6c", 0, 0, 0.2504], ["Se", "18h", 0.1633, 0.8367, 0.0818]]}}, "values": {"formation_energy_eV_per_atom": -1.952, "energy_above_hull_meV_per_atom": 3, "band_gap_eV": 1.92, "density_g_per_cm3": 5.79, "volume_Å3_per_atom": 23.29, "magnetic_order_without_4f_moments": "none", "dimensions_of_bonding": 3, "is_polar": false, "nearest_neighbours_Å": {"Li–Se": 2.8, "Ho–Se": 2.85, "Pm–Se": 2.91}, "neighbours": {"Li1": "6 Se at 2.80 Å [LiSe₆ octahedron]", "Li2": "6 Se (2 at 2.86 and 4 at 2.87 Å) [LiSe₆ octahedron]", "Pm": "6 Se at 2.91 Å [PmSe₆ octahedron]", "Ho": "6 Se at 2.85 Å [HoSe₆ octahedron]", "Se1": "3 Ho at 2.85 Å and 3 Li at 2.86 Å", "Se2": "3 Li (1 at 2.80 and 2 at 2.87 Å), 2 Ho at 2.85 Å and 1 Pm at 2.91 Å"}, "lowest_mixture_of_other_formulas": [{"formula": "LiHoSe2", "space_group": "R-3m", "share_of_atoms": 0.75, "formation_energy_eV_per_atom": -1.963, "structure_is_from": "the Materials Project"}, {"formula": "LiPmSe2", "space_group": "R-3m", "share_of_atoms": 0.25, "formation_energy_eV_per_atom": -1.931, "structure_is_by_analogy": true}], "energy_above_that_mixture_meV_per_atom": 3}, "notes_on_the_results": {"notes": ["Through its 6 Se, Li1 shares edges with 6 Li and 6 Ho, and corners with 6 Pm. Through its 6 Se, Li2 shares edges with 6 Li, 2 Pm and 4 Ho, and corners with 6 Ho. Through its 6 Se, Pm shares edges with 6 Li and 6 Ho, and corners with 6 Li. Through its 6 Se, Ho shares edges with 6 Li, 2 Pm and 4 Ho, and corners with 6 Li.", "No moments survive from a start with parallel spins.", "Whether the band gap is direct is left open, since the calculated cell is nearly 4 copies of a smaller one, whose bands it folds together."]}, "run_times": {"relaxation_and_ground_state": ["The learned potential PET-OMat, first guess at the structure, which DFT may not use (16 atoms): 8 s on 4 vCPUs (AMD EPYC).", "Our DFT code, r²SCAN single point, 2 runs (16 atoms): 17 s (5×5×5 k-mesh) and 29 s (3×3×3 k-mesh, spin-polarised) on 4 vCPUs (Intel Xeon).", "Our DFT code, r²SCAN relaxation (16 atoms, 3×3×3 k-mesh, 6 steps): 18 s on 4 vCPUs (Intel Xeon).", "Our DFT code, r²SCAN single point with band energies, 4 runs (16 atoms, 3×3×3 k-mesh): from 10 s (bands at 3 k-points) to 22 s (bands at 35 k-points) on 4 vCPUs (Intel Xeon), summing to 63 s.", "Together these used 9.0 vCPU-minutes."]}}